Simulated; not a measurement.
{"formula": "BaSn2Bi", "space_group": "Cmcm", "property": "electric field gradients and quadrupole couplings", "method": {"name": "r²SCAN+rVV10", "program": "dft", "known_error": "In our tests on 74 crystals, 83 quadrupole couplings of various elements lay typically 10% from the measured ones, and within 25% four times in five, though small ones can be far off."}, "notes": ["The gradients are for atoms at rest. Vzz is the tensor's principal value of largest size. A coupling is the size of eQVzz/h, for the isotope's tabulated quadrupole moment Q (Stone, IAEA, INDC(NDS)-0833, 2021, and for Bi arXiv:2503.19488). The gradients are calculated with harder PAW data than usual, which can change the gradients at elements other than Bi by about a tenth.", "Spin–orbit coupling is left out, which can move the gradients at and beside Sn and Bi. In our tests it moved some heavy elements' by next to nothing, and Bi's in Bi₂Se₃ by over half."], "caution": "Some of these results are doubtful; see the notes after them.", "structure": {"cell": {"a": 7.284, "b": 7.012, "c": 10.25}, "sites": [["Ba", "4a", 0, 0, 0], ["Sn", "8g", 0.2092, 0.3109, 0.25], ["Bi", "4b", 0, 0.5, 0]], "relaxed_in": "r²SCAN+rVV10", "starting_structure": "a calculated one from the Alexandria database"}, "values": {"sites": {"Ba": {"Vzz_1e21_V_per_m2": -2.97, "asymmetry": 0.61, "isotope": "137Ba", "quadrupole_coupling_size_MHz": 16.9, "highest_NQR_line_MHz": 8.98}, "Sn": {"Vzz_1e21_V_per_m2": -15.5, "asymmetry": 0.57}, "Bi": {"Vzz_1e21_V_per_m2": 64.7, "asymmetry": 0.58, "Vzz_axis": "at 30° to its shortest bond (to Sn)", "isotope": "209Bi", "quadrupole_coupling_size_MHz": 660, "highest_NQR_line_MHz": 107}}}, "ground_state": {"method": "r²SCAN+rVV10", "program": "dft", "energy_above_hull_meV_per_atom": 113, "magnetic_order": "none"}, "notes_on_the_results": {"notes": ["By Löwdin's projections, Bi's p orbital along the axis of Vzz holds 0.90 electrons, and the two across it 1.17 each on average. These counts move charge from anions to cations, so they compare only between sites with like neighbours, and to about 0.03 electron. In our tests such counts followed large changes of a gradient, but not always those of about 10%.", "At Ba and Sn, a coarser mesh of k-points may change the gradient by up to a quarter, or by 0.04 × 10²¹ V/m² where it is small.", "The remaining notes are on the crystal's structure and ground state.", "Another structure of this formula, one from the Materials Project in space group Cm, lies 79 meV per atom below the crystal."]}, "run_times": {"this_property": ["r²SCAN+rVV10 single point with electric field gradients, 2 runs (8 atoms, 800 eV cutoff): 62 s (1,536 k-points) and 92 s (784 k-points) on 16 vCPUs (Intel Xeon).", "r²SCAN+rVV10 single point (8 atoms, 392 k-points): 21 s on 16 vCPUs (Intel Xeon).", "Together these used 47 vCPU-minutes."]}}